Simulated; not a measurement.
{"formula": "CrOCl", "space_group": "Pmmn", "property": "relaxed structure and ground state", "method": {"name": "PBE+D3", "program": "dft", "in_general": "The crystal is relaxed with density functional theory in a plane-wave PAW code, using PBE+D3, with spin. That is PBE, a GGA functional, with the D3(BJ) correction for dispersion forces. DFT starts from a learned potential's guess (PET-MAD or PET-OMat) where that lies near the starting structure, and from the starting structure too where the guess goes far. A few collinear magnetic orders are tried wherever a moment survives, and the relaxation keeps the starting symmetry unless such an order lowers it. All this is at 0 K, for perfectly ordered crystals, without zero-point energy, spin–orbit coupling or a Hubbard U."}, "caution": "Some of these results are doubtful; see the notes after them.", "structure": {"origin_choice": 2, "cell": {"a": 3.162, "b": 3.864, "c": 7.787}, "sites": [["Cr", "2a", 0.25, 0.25, 0.1087], ["O", "2b", 0.25, 0.75, 0.0558], ["Cl", "2b", 0.25, 0.75, 0.674]], "relaxed_in": "PBE+D3", "starting_structure": "a calculated one from the Materials Project", "before_relaxation": {"space_group": "Pmmn", "origin_choice": 2, "cell": {"a": 3.19, "b": 3.867, "c": 7.952}, "sites": [["Cr", "2a", 0.25, 0.25, 0.106], ["O", "2b", 0.25, 0.75, 0.0522], ["Cl", "2b", 0.25, 0.75, 0.6814]]}}, "values": {"volume_Å3_per_atom": 15.86, "density_g_per_cm3": 3.61, "formation_energy_eV_per_atom": -1.622, "band_gap_eV": 1.26, "least_direct_gap_eV": 1.31, "magnetic_order": "antiferromagnetic", "net_spin_moment_μB_per_formula_unit": 0.0, "largest_atomic_spin_moment_μB": 2.34}, "notes_on_the_results": {"notes": ["Relaxed CrOCl: space group Pmmn, 6 atoms in the primitive cell, 15.86 Å³ per atom, 3.61 g/cm³", "Neighbours: Cr has 4 O (2 at 1.98 and 2 at 2.03 Å) and 2 Cl at 2.32 Å [CrO₄Cl₂ octahedron, angles 82 to 102°]. O has 4 Cr (2 at 1.98 and 2 at 2.03 Å). Cl has 2 Cr at 2.32 Å (86° apart). The shortest Cr–Cr distance is 3.02 Å.", "The strongest bonds, judged by their lengths, form layers, and the shortest contact between those is Cl–Cl at 3.68 Å.", "Formation energy: −1.622 eV per atom, from antiferromagnetic bcc Cr (space group Im-3m), O₂ molecules and Cl₂ molecules.", "Magnetism: antiferromagnetic, with no net moment. Spins are opposed in half of the Cr–Cr pairs at 3.02 Å and in all at 3.16 Å. The spins form alternating (102) layers, 2.5 Å apart. The pairs that O bridges at over 140° are Cr–O–Cr at 3.86 Å (156°), all parallel. The moments within atomic spheres, whose radii are about 0.4 of each atom's shortest bond and so grow with it, are Cr ±2.34 μB.", "This is the lowest state found from nine collinear starts. On the structure relaxed from parallel spins, rougher runs with fewer k-points give the states these energies in meV per Cr, by the share of Cr–Cr pairs that are opposed: this order (half at 3.03 Å, none at 3.86 Å and half at 6.58 Å), −4.7; 1/4 at 3.03 Å, none at 3.86 Å and 1/4 at 6.58 Å, −3.9; parallel, 0; none at 3.03 Å, none at 3.86 Å and all at 6.58 Å, 0.0; half at 3.03 Å, all at 3.86 Å and half at 6.58 Å, +24. With each relaxed and with the full k-points, this state lies 8.9 meV per Cr below parallel spins. The list leaves out further states, from +4.2 up.", "By our own fit to the orders' energies, the couplings compete. So a non-collinear order, which this search leaves out, is likely to be lower on the undistorted crystal, although this order's distortion can make up for that.", "This order strains the crystal by up to 0.2% and shifts atoms by up to 0.02 Å, which is averaged out in the structure above.", "Band gap (PBE+D3): 1.26 eV, indirect. The least direct gap is 1.31 eV. That is in the zone of the magnetic cell, which is twice as large as the crystal's primitive cell and folds its bands."]}, "run_times": {"this_calculation": ["PBE+D3 single point, 13 runs: from 3 s (6 atoms, 120 k-points, light settings) to 8 s (24 atoms, 36 k-points, spin-polarised, light settings) on 4 vCPUs (AMD EPYC), summing to 61 s.", "PBE+D3 relaxation, 4 runs (6 atoms, spin-polarised): from 7 s (180 k-points, 2 steps) to 11 s (100 k-points, 7 steps) on 4 vCPUs (AMD EPYC), summing to 35 s.", "PBE+D3 relaxation, 2 runs (12 atoms, spin-polarised): 5 s (54 k-points, 8 steps) and 7 s (192 k-points, 2 steps) on 16 vCPUs (AMD EPYC).", "PBE+D3 single point with band energies, 2 runs (12 atoms, 192 k-points, spin-polarised): 7 s (bands at 45 k-points) and 8 s (bands at 118 k-points) on 16 vCPUs (AMD EPYC).", "s-dftd3, D3 dispersion energies at several volumes (6 atoms): 1 s on 4 vCPUs (AMD EPYC).", "Together these used 14 vCPU-minutes."]}}